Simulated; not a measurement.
{"formula": "SrYCuTe3", "space_group": "P2_1/m", "property": "spin–orbit splittings at the band edges", "method": {"name": "r²SCAN with spin–orbit coupling", "program": "dft", "known_error": "In our tests on 11 semiconductors with no atom heavier than tellurium, r²SCAN's split-off energies were typically 5% under the measured ones (in Carrier and Wei, arXiv:cond-mat/0403409), while its gaps are usually too narrow, and its spin splittings have had only one test against measurement (Sakano et al., arXiv:1205.3005)."}, "notes": ["The bands, and so the gap, were made self-consistent with spin–orbit coupling, with no atom moved.", "The crystal has an inversion, which with time reversal keeps every level twofold, so no band's spins are split.", "The remaining notes are on the crystal's structure and ground state.", "r²SCAN+rVV10 puts Cu's and Ag's filled d levels too high, so such a compound's gap is typically 0.6 to 1.1 eV too narrow, and can close."], "caution": "Some of these results are doubtful; see the notes after them.", "values": {"r²SCAN_gap_without_the_coupling_eV": 0.58, "r²SCAN_gap_with_the_coupling_eV": 0.51, "valence_top_at": "Γ", "conduction_bottom_at": "Γ", "valence_spin_splitting_meV": 0, "valence_spin_splitting_coefficient_α_eV_Å": 0, "conduction_spin_splitting_meV": 0, "conduction_spin_splitting_coefficient_α_eV_Å": 0}, "structure": {"cell": {"a": 9.071, "b": 4.318, "c": 9.628, "beta": 103.74}, "sites": [["Sr", "2e", 0.1855, 0.25, 0.2452], ["Y", "2e", 0.674, 0.25, 0.1634], ["Cu", "2e", 0.0746, 0.25, 0.577], ["Te", "2e", 0.0977, 0.25, 0.8628], ["Te", "2e", 0.5643, 0.25, 0.8312], ["Te", "2e", 0.7755, 0.25, 0.484]], "relaxed_in": "r²SCAN+rVV10", "starting_structure": "a calculated one from the Alexandria database"}, "ground_state": {"method": "r²SCAN+rVV10", "program": "dft", "energy_above_hull_meV_per_atom": 15, "magnetic_order": "none"}, "notes_on_the_results": {"notes": ["Without the coupling, the valence edge at Γ has three levels within 522 meV. With it, the second pair of levels there lies 284 meV lower than the first, and the third 677 meV lower. The closest fit to one threefold level has a split-off energy of 394 meV. That doesn't count as a value, since levels so far apart may be unrelated, and fit by chance.", "Without the coupling, the conduction edge isn't a threefold level that lies clear of the other bands, so it gets no split-off energy.", "The remaining notes are on the crystal's structure and ground state.", "The crystal lies 15 meV per atom above another structure of this formula, one from our own calculations in space group Cmcm."]}, "run_times": {"this_property": ["r²SCAN single point, 2 runs (12 atoms): 17 s (24 k-points) and 37 s (100 k-points) on 4 vCPUs (Intel Xeon).", "r²SCAN single point with band energies (12 atoms, 72 k-points, bands at 135 k-points): 15 s on 16 vCPUs (AMD EPYC).", "r²SCAN single point with band energies (12 atoms, 72 k-points, bands at 23 k-points): 26 s on 4 vCPUs (Intel Xeon).", "r²SCAN+SOC single point with band energies (12 atoms, 40 k-points, with a search for the band edges over many further k-points): 21 s on 16 vCPUs (AMD EPYC).", "Together these used 15 vCPU-minutes."]}}